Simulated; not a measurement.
{"formula": "La4BiSbN", "space_group": "Cmcm", "property": "relaxed structure and formation energy", "method": {"name": "r²SCAN+rVV10", "program": "dft"}, "notes": ["The values with spin–orbit coupling rest on a further run, with no atom moved and the spins started along c. All the others leave it out.", "The hull is built from a list of measured and predicted phases of these elements, in the same method. Most of those were relaxed by a learned potential and then loosely by DFT, which in a few left the potential's cell as it was.", "Without spin–orbit coupling, which lowers free atoms of Tl, Pb, Bi and Po, the cohesive energy is too high.", "The states at the Fermi level are averaged over about 0.1 eV.", "A label such as La1 counts that element's sites, in the structure's order.", "Our list of phases has no other structure of this formula, so none was compared.", "r²SCAN+rVV10 can give a metal moments that are too large, or that the real one lacks, and can choose the wrong order."], "structure": {"cell": {"a": 6.775, "b": 18.16, "c": 6.765}, "sites": [["La", "4c", 0, 0.0672, 0.25], ["La", "4c", 0, 0.4173, 0.25], ["La", "8d", 0.25, 0.25, 0], ["Bi", "4c", 0, 0.6095, 0.25], ["Sb", "4c", 0, 0.8865, 0.25], ["N", "4c", 0, 0.2875, 0.25]], "relaxed_in": "r²SCAN+rVV10", "before_relaxation": {"source": "a calculated one from the Alexandria database", "space_group": "Cmcm", "cell": {"a": 6.852, "b": 17.947, "c": 6.86}, "sites": [["La", "4c", 0, 0.0725, 0.25], ["La", "4c", 0, 0.4156, 0.25], ["La", "8d", 0.25, 0.25, 0], ["Bi", "4c", 0, 0.6078, 0.25], ["Sb", "4c", 0, 0.8892, 0.25], ["N", "4c", 0, 0.2822, 0.25]]}}, "values": {"formation_energy_eV_per_atom": -1.27, "energy_above_hull_meV_per_atom": 67, "cohesive_energy_eV_per_atom": 5.13, "band_gap_eV": 0.0, "states_at_fermi_level_per_eV_per_atom": 0.46, "unenhanced_sommerfeld_coefficient_mJ_per_K2_per_mol_of_atoms": 1.09, "density_g_per_cm3": 7.18, "volume_Å3_per_atom": 29.73, "magnetic_order": "antiferromagnetic", "kind_of_order_is_decided_in_this_method": true, "net_moment_μB_per_formula_unit": 0.0, "formation_energy_with_spin_orbit_eV_per_atom": -1.263, "band_gap_with_spin_orbit_eV": 0.0, "states_at_fermi_level_with_spin_orbit_per_eV_per_atom": 0.47, "dimensions_of_bonding": 3, "is_polar": false, "nearest_neighbours_Å": {"La–N": 2.36, "La–Sb": 3.28, "La–Bi": 3.42}, "neighbours": {"La1": "3 Sb (1 at 3.28 and 2 at 3.49 Å), 2 Bi at 3.47 Å and 6 La (4 at 4.09 and 2 at 4.17 Å)", "La2": "1 N at 2.36 Å, 3 Bi (2 at 3.42 and 1 at 3.49 Å), 2 Sb at 3.43 Å and 4 La at 3.87 Å", "La3": "2 N at 2.49 Å (180° apart), 6 La (2 at 3.38, 2 at 3.39 and 2 at 3.87 Å), 2 Sb at 3.45 Å and 2 Bi at 3.50 Å", "Bi": "9 La at 3.42 to 3.50 Å", "Sb": "9 La at 3.28 to 3.49 Å", "N": "5 La (1 at 2.36 and 4 at 2.49 Å) [NLa₅ square pyramid]"}, "lowest_mixture_of_other_formulas": [{"formula": "La2BiN", "space_group": "P4/nmm", "share_of_atoms": 0.571, "formation_energy_eV_per_atom": -1.521, "structure_is_from": "the Materials Project"}, {"formula": "La2Sb", "space_group": "I4/mmm", "share_of_atoms": 0.429, "formation_energy_eV_per_atom": -1.091, "structure_is_from": "the Materials Project"}], "energy_above_that_mixture_meV_per_atom": 67}, "notes_on_the_results": {"notes": ["DFT reaches this structure both by itself and after a learned potential has taken the relaxation's first steps. No distortion of lower symmetry was looked for, except any that an order of spins or orbitals brings, so the crystal may be unstable against one.", "The formation energy is relative to double hcp La, rhombohedral Bi, rhombohedral Sb and N₂ molecules."], "on_the_method": {"known_error": "On compounds with a large volume per atom in our tests, it missed measured formation enthalpies by 0.06 eV per atom and volumes by 1.7% on average. Its competing phases and elements may have used any of our builds. Put on one zero, their energies agreed within 0.13 meV per atom in nine of ten, but about one magnetic run in fifty ended in another state."}}, "run_times": {"relaxation_and_ground_state": ["The learned potential PET-MAD, first guess at the structure, which DFT may not use (14 atoms): 17 s on 4 vCPUs (Intel Xeon).", "r²SCAN+rVV10 single point, 2 runs (14 atoms, 24 k-points, spin-polarised): 23 to 28 s each on 4 vCPUs (AMD EPYC).", "r²SCAN+rVV10 single point, 15 runs: from 7 s (14 atoms, 120 k-points, light settings) to 1.7 min (56 atoms, 64 k-points, spin-polarised, light settings) on 16 vCPUs (AMD EPYC), summing to 7.8 min.", "r²SCAN+rVV10 relaxation, 3 runs (spin-polarised): from 24 s (14 atoms, 36 k-points, 5 steps) to 2.5 min (14 atoms, 120 k-points, 12 steps) on 16 vCPUs (AMD EPYC), summing to 3.6 min.", "r²SCAN+rVV10 single point (14 atoms, 120 k-points, spin-polarised, light settings): 96 s on 16 vCPUs (Intel Xeon).", "r²SCAN+rVV10 single point with band energies (28 atoms, 120 k-points, bands at 90 k-points, spin-polarised): 1.8 min on 16 vCPUs (AMD EPYC).", "r²SCAN+rVV10 single point with density of states (28 atoms, 36 k-points, 288-point k-mesh for the density of states, spin-polarised): 76 s on 16 vCPUs (AMD EPYC).", "r²SCAN+rVV10+SOC single point with density of states (28 atoms, 36 k-points, 288-point k-mesh for the density of states): 6.7 min on 16 vCPUs (AMD EPYC).", "Together these used 6.1 vCPU-hours."]}}